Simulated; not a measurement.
{"formula": "Ca4PrO(BO3)3", "space_group": "Cm", "property": "the electronic and static permittivities, Born charges and optical vibrations at Γ", "method": {"name": "the dielectric response, starting from the crystal as relaxed in revPBE", "program": "our DFT code", "run_in": "revPBE", "as_run": ["Our DFT code calculated the response to a field and the vibrations at Γ by perturbation theory in revPBE, for the relaxed crystal."], "by_quantity": ["birefringence: revPBE, of the electrons alone, at long wavelengths; in size", "refractive index: revPBE, of the electrons alone, at long wavelengths"], "in_general": "Perturbation theory gives the electronic permittivity and, except in most magnets, the Born charges. Where it can't take the ground state's functional, another stands in. Harmonic vibrations give the ions' part. Against measurements, r²SCAN's electronic permittivity was typically 5% off (HSE06's 2%), at worst 31% high or 66% low, and the top frequency 3%. Across 120 crystals, r²SCAN's static permittivity was typically 4% off below 20, and 21% above. Our DFT code gives the electrons' response and force constants. A repeat uses VASP. Our own scripts take slopes where runs give only forces or Berry phases, impose symmetry and sum rules, find the modes, and apply Gonze and Lee's formulas.", "caveats": ["Our PAW files hold the 4f electrons of Pr in the core, as those of a trivalent ion, so its 4f moments and levels are left out unless a method treats that shell by name."]}, "notes": ["Our DFT code calculated the response to a field and the vibrations at Γ by perturbation theory in revPBE, for the relaxed crystal."], "caution": "Some of these results are doubtful; see the notes after them.", "values": {"electronic_permittivity": 3.17, "static_permittivity": null, "refractive_index": 1.779, "birefringence": 0.04, "lowest_optical_vibration_at_Γ_in_cm⁻¹": -15, "highest_vibration_at_Γ_without_the_longitudinal_shift_in_cm⁻¹": 1287, "highest_vibration_at_Γ_with_the_longitudinal_shift_in_cm⁻¹": 1297}, "structure": {"cell": {"a": 8.276, "b": 16.316, "c": 3.678, "beta": 101.51}, "sites": [["Ca", "4b", 0, 0.1139, 0], ["Ca", "4b", 0.126, 0.3199, 0.3382], ["Pr", "2a", 0.3548, 0, 0.6708], ["B", "2a", 0.7385, 0, 0.3763], ["B", "4b", 0.3087, 0.1961, 0.7535], ["O", "2a", 0.1771, 0, 0.0889], ["O", "2a", 0.5663, 0, 0.2856], ["O", "4b", 0.1557, 0.8298, 0.5569], ["O", "4b", 0.3231, 0.4257, 0.4214], ["O", "4b", 0.3203, 0.2714, 0.9336], ["O", "4b", 0.4487, 0.147, 0.7642]], "relaxed_in": "revPBE", "starting_structure": "a measured one from the Crystallography Open Database"}, "notes_on_the_results": {"notes": ["Electronic permittivity ε∞, with the ions held: 3.20 along b, and from 3.08 to 3.22 in the plane of a and c, with a mean of 3.17. Well below the gap and above the vibrations, the mean gives a refractive index of 1.779, and the birefringence is 0.040.", "Born charges in e, as means over directions, with their range over an element's sites: Ca +2.42 to +2.47, Pr +3.84, B +1.88 to +2.06, O −2.40 to −1.85.", "The static permittivity is too unsure to count as a result. A polar vibration, at 15i cm⁻¹, is too near zero to tell whether the crystal would distort, since for such a vibration a real frequency under 26 cm⁻¹ can't be told from an imaginary one. From the electrons and the real vibrations alone, the static permittivity would be 17.1 along b, and from 10.3 to 12.2 in the plane of a and c, with a mean of 13.2.", "Optical vibrations at Γ, without the longitudinal shift, run from 15i to 1287 cm⁻¹, and number 51. The lowest one's kinetic energy is 53% O, 23% Pr and 23% Ca, and the highest one's 71% B and 29% O. With the field that a long polar wave brings, the highest frequency in any direction is 1297 cm⁻¹.", "By site, the lowest vibration's kinetic energy is 23% Pr, 23% O3, 15% O5 and 15% Ca2."], "on_the_method": {"caveats": ["The static permittivity is too unsure to count as a result. A polar vibration, at 15i cm⁻¹, is too near zero to tell whether the crystal would distort, since for such a vibration a real frequency under 26 cm⁻¹ can't be told from an imaginary one."]}}, "run_times": {"this_calculation": ["Our DFT code, revPBE DFPT Γ-point phonons, permittivity and Born charges with their ground state (18 atoms, 40 k-points, 80-point k-mesh for the field's response in a reduced basis, 320-point k-mesh for the sum of the electric susceptibility): 6.1 min on 16 vCPUs (AMD EPYC)."]}}